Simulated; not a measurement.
{"formula": "Ba3Fe3Se7", "space_group": "P6_3mc", "property": "magnetic ground state among collinear orders", "method": {"name": "r²SCAN+rVV10", "program": "dft", "known_error": "On insulators without a U in our tests, it told rightly whether a magnet has a net moment or is an antiferromagnet in 124 of 135, missed measured ordered moments by 0.4 μB on average, and gave an order to 9 of 22 that really have none. Its competing phases and elements may have used one too. Put on one zero, their energies agreed within 0.13 meV per atom in nine of ten, but about one magnetic run in fifty ended in another state."}, "notes": ["The moments are spins alone, and a site's is that within a sphere whose radius is about 0.4 of its atom's shortest bond.", "A label such as Se2 counts that element's sites, in the structure's order.", "Without a U, the gap in r²SCAN+rVV10 of a compound with moments on an open d shell can be several times too narrow."], "caution": "Some of these results are doubtful; see the notes after them.", "values": {"magnetic_order": "antiferromagnetic", "kind_of_order_is_decided_in_this_method": true, "net_moment_μB_per_formula_unit": 0.0, "site_moments_μB": {"Fe": [3.34, -3.34], "Se2": [0.13, -0.13, 0.1, -0.1], "Se3": [0.17, -0.17, 0.03, -0.03]}, "list_of_orders": [{"order": "spins opposed in 2/3 of the Fe–Fe pairs at 2.85 Å, 2/3 at 5.94 Å and none at 6.59 Å", "energy_meV_per_magnetic_atom": -205}, {"order": "the ground state's order (spins opposed in 2/3 of the Fe–Fe pairs at 2.85 Å, 2/3 at 5.94 Å and 1/3 at 6.59 Å)", "energy_meV_per_magnetic_atom": -205}, {"order": "spins opposed in 2/3 of the Fe–Fe pairs at 2.85 Å, all at 5.94 Å and 1/3 at 6.59 Å", "energy_meV_per_magnetic_atom": -202}, {"order": "spins opposed in 2/3 of the Fe–Fe pairs at 2.85 Å, 1/3 at 5.94 Å and 2/3 at 6.59 Å", "energy_meV_per_magnetic_atom": -201}, {"order": "parallel spins", "energy_meV_per_magnetic_atom": 0}]}, "structure": {"cell": {"a": 10.895, "c": 7.289}, "sites": [["Ba", "6c", 0.1854, 0.8146, 0], ["Fe", "6c", 0.2482, 0.7518, 0.4856], ["Se", "2b", "1/3", "2/3", 0.7391], ["Se", "6c", 0.1308, 0.8692, 0.5811], ["Se", "6c", 0.4556, 0.5444, 0.3122]], "relaxed_in": "r²SCAN+rVV10", "starting_structure": "a measured one from the Crystallography Open Database"}, "ground_state": {"method": "r²SCAN+rVV10", "program": "dft", "energy_above_hull_meV_per_atom": 0}, "notes_on_the_results": {"notes": ["By their coarse meshes of k-points, the list's energies can be several meV off.", "Spins are opposed in 2/3 of the Fe–Fe pairs at 2.78 Å. The spins form (111) layers 1.1 Å apart, two up and two down.", "This is the lowest state found from 13 collinear starts. The list's distances and energies, per Fe, are from rougher runs with fewer k-points, on the structure relaxed from parallel spins. With the two compared states relaxed and with the full k-points, this state lies 246 meV per Fe below parallel spins. The order that is lowest in the list ends 0.8 meV per Fe above this one. The list leaves out further states, from −201 up.", "By our own fit to the orders' energies, the Fe–Fe pairs at 2.85 Å favour opposed spins, yet this order has 1/3 of them parallel. So a non-collinear order, which this search leaves out, may be lower on the undistorted crystal, although this order's distortion can make up for that.", "In its magnetic order, a distortion strains the crystal by up to 1.6% and shifts atoms by up to 0.08 Å, which is averaged out in the structure that is given. Before that averaging, 1/3 of Fe has 4 Se (1 at 2.30, 2 at 2.39 and 1 at 2.42 Å) and 2/3 has 4 Se at 2.33 to 2.46 Å."]}}